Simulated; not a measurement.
{"material": "amorphous Si₆₀Ca₃₃Al₇ oxynitride with 8% N", "family": "silicate glasses and oxynitrides", "design": {"base": "Si", "second": "Al", "second_percent": 7, "third": "Ca", "third_percent": 33, "fourth": null, "fourth_percent": 0, "nitrogen": 8}, "nominal_atomic_percent": {"Al": 2.72, "Ca": 12.83, "N": 4.89, "O": 56.23, "Si": 23.33}, "method": "One cell of this glass, which learned potentials quenched from the melt and DFT then relaxed. One cell's values scatter about the glass's. Springs kept the hot anions from pairing. So fast a quench leaves more disorder than a real glass has, and the composition may really crystallise or unmix. VASP then calculated the cells in r²SCAN+rVV10 at one k-point, without spin. A cell counts as relaxed if no force is over 0.15 eV/Å. A learned potential proposes how the ions follow a strain or a field, and directions in which it slides are pinned. That can leave one cell's modulus a fifth too high. The moduli are Voigt's averages, an upper bound. Neighbours are counted within 1.32 times the cation's usual distance to its three nearest anions, and their means are over the cations. The mean bond length averages each kind of bond's median. The formation energy is from the elements' crystals and molecules, whose runs had their own cutoff and k-meshes, with no correction. The electrons' responses are plain r²SCAN's. The spectrum is of independent electrons on a finer mesh, with the empty bands raised by HSE06's shift. Tauc's line is fitted where α is 30,000 to 200,000 per cm, and no gap is given where it ends well below the cells' lowest transitions. The index is at 633 nm, from ε∞ in a finite field, with that spectrum's dispersion.", "check_against_measurements": {"summary": "Against measurements on dense films and bulk glasses of oxides and oxynitrides, this method's mean error, and its root-mean-square error in a change, were: density 1% low and 5% (45 cases); Young's modulus 18% low and 21% (29 cases); index 1% high and 3% (34 cases); dielectric constant κ 3% low and 37% (76 cases); Tauc gap 13% low and 23% (31 cases, and 1 with no value). Over amorphous materials of all sorts, they were 1% high and 2% for 50 bond lengths, and 1% high and 13% for 53 coordination numbers. No formation energy or thermal conductivity was compared.", "properties": {"density": {"bar": "met", "least_change_taken_as_resolved": "12%"}, "Young's modulus": {"bar": "missed, with an error in a change of 21% (23% among films), against a bar of 11% and 64% for predicting no change", "least_change_taken_as_resolved": "26%"}, "refractive index": {"bar": "missed, with an error in a change of 4.1% among films, against a bar of 3.5% and 19% for predicting no change", "least_change_taken_as_resolved": "7%"}, "dielectric constant κ": {"bar": "missed, with an error in a change of 37% (45% among films), against a bar of 15% and 90% for predicting no change", "least_change_taken_as_resolved": "57%"}, "Tauc gap": {"bar": "missed, with an error in a change of 23%, against a bar of 9% and 39% for predicting no change", "least_change_taken_as_resolved": "26%"}, "mean bond length": {"bar": "missed, with an error in a change of 2.7% among films, against a bar of 2% and 22% for predicting no change", "least_change_taken_as_resolved": "4%"}, "mean coordination number": {"bar": "missed, with an error in a change of 13% (15% among films), against a bar of 10% and 69% for predicting no change", "least_change_taken_as_resolved": "17%"}}}, "atoms_in_the_cell": {"Al": 2, "Ca": 13, "N": 4, "O": 56, "Si": 23}, "density_g_per_cm3": 2.646, "youngs_modulus_gpa": 62.445, "mean_coordination": 4.526, "mean_bond_length_angstrom": 1.947, "formation_energy_ev_per_atom": -3.012, "bulk_modulus_gpa": 48.855, "shear_modulus_gpa": 24.26, "failures": [], "structure_from_the_learned_potential": {"cubic_cell_side_angstrom": 11.123, "positions_angstrom": {"Al": [[9.61, 8.326, 7.367], [7.533, 10.585, 7.349]], "Ca": [[1.184, 10.793, 7.739], [0.669, 5.014, 0.382], [0.725, 2.463, 5.538], [6.946, 7.608, 8.841], [1.588, 2.595, 2.327], [4.358, 4.924, 0.248], [8.382, 9.653, 1.153], [3.063, 10.487, 3.139], [1.384, 8.459, 5.393], [9.227, 2.679, 1.428], [8.435, 4.857, 7.787], [8.114, 0.516, 3.859], [4.353, 9.551, 10.96]], "N": [[2.346, 6.972, 3.42], [0.48, 6.999, 10.261], [2.485, 3.808, 7.282], [2.027, 9.333, 10.735]], "O": [[7.873, 0.055, 8.986], [0.828, 10.995, 1.556], [6.815, 9.744, 4.587], [3.458, 3.875, 1.882], [4.983, 3.259, 3.976], [10.778, 1.312, 7.2], [0.039, 1.412, 3.562], [3.128, 2.01, 8.774], [8.462, 2.482, 8.174], [4.8, 2.452, 6.594], [3.785, 8.843, 1.893], [11.036, 6.581, 4.446], [9.452, 4.675, 0.489], [2.607, 4.379, 10.124], [8.373, 0.636, 6.258], [4.816, 6.533, 1.937], [6.705, 5.943, 7.167], [8.726, 5.176, 4.622], [7.969, 8.934, 7.18], [8.443, 2.743, 3.488], [7.093, 5.849, 1.136], [10.437, 9.464, 11.07], [3.199, 7.402, 9.374], [2.655, 6.764, 0.66], [5.39, 0.205, 0.259], [6.919, 8.141, 2.56], [2.324, 6.588, 6.937], [3.504, 1.459, 2.728], [4.16, 9.964, 4.908], [9.115, 7.322, 0.385], [6.009, 7.202, 4.926], [5.928, 0.962, 4.745], [0.713, 0.434, 10.112], [9.575, 1.663, 10.324], [1.788, 4.796, 5.006], [9.589, 6.641, 6.651], [9.346, 8.062, 9.093], [2.612, 9.13, 7.358], [9.667, 10.409, 2.819], [7.674, 0.751, 1.511], [6.148, 8.067, 0.033], [6.999, 3.348, 5.601], [2.412, 1.214, 6.306], [5.696, 2.591, 1.496], [7.07, 2.155, 10.502], [10.964, 9.212, 6.862], [4.345, 5.369, 5.904], [0.692, 4.713, 2.657], [0.63, 2.951, 9.176], [4.779, 7.544, 7.339], [9.505, 3.117, 5.925], [0.312, 2.627, 0.583], [1.006, 10.104, 3.992], [5.848, 10.645, 6.94], [8.622, 7.761, 4.456], [7.845, 5.708, 9.744]], "Si": [[0.066, 1.92, 10.303], [3.315, 7.33, 2.125], [3.297, 2.232, 7.135], [4.414, 2.756, 2.521], [6.385, 1.331, 0.687], [1.232, 5.778, 3.721], [0.774, 10.277, 0.079], [7.073, 8.175, 4.211], [2.209, 3.407, 8.953], [0.039, 10.964, 3.068], [2.769, 5.156, 6.28], [8.387, 3.618, 4.781], [6.207, 7.205, 1.403], [8.17, 1.534, 9.5], [5.518, 10.552, 5.374], [5.493, 6.468, 6.295], [5.648, 2.508, 5.224], [3.198, 7.743, 7.769], [1.985, 7.67, 10.517], [9.306, 1.773, 6.909], [9.522, 6.535, 5.035], [8.406, 5.813, 0.128], [10.238, 7.909, 10.418]]}}, "structure_relaxed_by_dft": {"cubic_cell_side_angstrom": 11.089, "positions_angstrom": {"Al": [[9.587, 8.312, 7.333], [7.49, 10.549, 7.309]], "Ca": [[1.189, 10.751, 7.724], [0.66, 5.0, 0.382], [0.724, 2.445, 5.506], [6.944, 7.583, 8.811], [1.579, 2.594, 2.317], [4.341, 4.907, 0.245], [8.354, 9.61, 1.139], [3.063, 10.461, 3.082], [1.439, 8.464, 5.367], [9.209, 2.659, 1.444], [8.464, 4.844, 7.783], [8.076, 0.505, 3.839], [4.343, 9.512, 10.882]], "N": [[2.344, 6.969, 3.419], [0.476, 6.963, 10.213], [2.484, 3.796, 7.268], [2.026, 9.301, 10.688]], "O": [[7.828, 0.043, 8.95], [0.834, 10.972, 1.542], [6.782, 9.721, 4.578], [3.436, 3.891, 1.891], [4.957, 3.276, 3.994], [10.749, 1.298, 7.18], [0.016, 1.418, 3.537], [3.081, 1.978, 8.755], [8.44, 2.475, 8.159], [4.802, 2.445, 6.617], [3.805, 8.812, 1.862], [11.016, 6.569, 4.437], [9.429, 4.647, 0.501], [2.589, 4.359, 10.104], [8.333, 0.64, 6.233], [4.803, 6.501, 1.932], [6.708, 5.9, 7.151], [8.704, 5.171, 4.593], [7.941, 8.903, 7.135], [8.398, 2.727, 3.479], [7.076, 5.82, 1.15], [10.409, 9.435, 11.037], [3.204, 7.356, 9.354], [2.639, 6.737, 0.666], [5.317, 0.22, 0.271], [6.9, 8.125, 2.552], [2.32, 6.573, 6.915], [3.486, 1.477, 2.749], [4.119, 9.905, 4.87], [9.092, 7.297, 0.39], [6.003, 7.168, 4.909], [5.884, 0.961, 4.729], [0.708, 0.437, 10.067], [9.528, 1.638, 10.307], [1.792, 4.77, 4.982], [9.567, 6.622, 6.638], [9.314, 8.056, 9.058], [2.634, 9.115, 7.355], [9.633, 10.37, 2.802], [7.633, 0.736, 1.5], [6.15, 8.039, 0.027], [6.984, 3.339, 5.602], [2.41, 1.207, 6.264], [5.674, 2.599, 1.509], [7.016, 2.145, 10.466], [10.945, 9.186, 6.821], [4.337, 5.343, 5.885], [0.684, 4.704, 2.643], [0.593, 2.959, 9.135], [4.785, 7.509, 7.32], [9.485, 3.114, 5.911], [0.31, 2.619, 0.579], [1.021, 10.087, 3.97], [5.801, 10.61, 6.916], [8.611, 7.757, 4.44], [7.825, 5.691, 9.718]], "Si": [[0.05, 1.916, 10.264], [3.312, 7.306, 2.119], [3.287, 2.213, 7.121], [4.396, 2.776, 2.538], [6.34, 1.331, 0.693], [1.234, 5.766, 3.709], [0.778, 10.25, 0.068], [7.057, 8.157, 4.202], [2.184, 3.393, 8.927], [0.035, 10.933, 3.049], [2.762, 5.138, 6.26], [8.361, 3.614, 4.768], [6.191, 7.179, 1.402], [8.125, 1.521, 9.476], [5.469, 10.516, 5.348], [5.497, 6.429, 6.278], [5.627, 2.505, 5.23], [3.208, 7.716, 7.754], [1.977, 7.637, 10.48], [9.277, 1.768, 6.891], [9.502, 6.524, 5.02], [8.382, 5.787, 0.137], [10.209, 7.884, 10.379]]}}, "run_times": ["melt and quench on the learned potential PET-MAD-S 1.6 (with VASP's single points, to correct its pressure), 6 runs (98 to 103 atoms): 7,583 to 10,697 s each on 4 vCPUs (AMD EPYC).", "r²SCAN+rVV10 relaxation in VASP, 6 runs (98 to 103 atoms): 364 to 1,083 s each on 16 vCPUs (AMD EPYC, Intel Xeon).", "r²SCAN response to a field in VASP, 4 runs (100 to 103 atoms): 941 to 2,026 s each on 16 vCPUs (AMD EPYC, Intel Xeon).", "r²SCAN+rVV10 force constants in VASP, 4 runs (100 to 103 atoms): 545 to 1,341 s each on 16 vCPUs (AMD EPYC, Intel Xeon).", "r²SCAN+rVV10 elastic constants in VASP, 6 runs (98 to 103 atoms): 744 to 2,451 s each on 16 vCPUs (AMD EPYC, Intel Xeon).", "HSE06 levels in VASP, 4 runs (100 to 103 atoms): 184 to 235 s each on 16 vCPUs (AMD EPYC, Intel Xeon).", "r²SCAN optical spectrum in VASP, 4 runs (100 to 103 atoms): 563 to 987 s each on 16 vCPUs (AMD EPYC)."]}